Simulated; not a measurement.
{"formula": "Li2Mo2O5(SeO3)2", "space_group": "Pmn2_1", "property": "a calculation that gave no result", "of": "relaxed structure and ground state", "method": {"name": "LAK", "program": "VASP 6.6.1", "in_general": "The crystal is relaxed with density functional theory in VASP, a plane-wave PAW code, using LAK, a meta-GGA functional, with spin. DFT starts from a learned potential's guess (PET-MAD or PET-OMat) where that lies near the starting structure, and from the starting structure too where the guess goes far. A few collinear magnetic orders are tried wherever a moment survives, and the relaxation keeps the starting symmetry unless such an order lowers it. All this is at 0 K, for perfectly ordered crystals, without zero-point energy, spin–orbit coupling, a Hubbard U or long-range dispersion forces. VASP gives the energies, forces and stresses, and our own optimiser moves the atoms and the cell, with the stress corrected for the finite cutoff."}, "notes": ["Its times may leave out other runs that it had begun."], "structure": {"relaxed_in": null, "starting_structure": "a measured one from the Crystallography Open Database", "before_relaxation": {"space_group": "Pmn2_1", "cell": {"a": 8.269, "b": 16.655, "c": 19.232}, "sites": [["Li", "2a", 0, 0.0016, 0], ["Li", "2a", 0, 0.0117, 0.4862], ["Li", "2a", 0, 0.4912, 0.2506], ["Li", "2a", 0, 0.4953, 0.7346], ["Li", "4b", 0.216, 0.3392, 0.4954], ["Li", "4b", 0.223, 0.1666, 0.2443], ["Li", "4b", 0.234, 0.6741, 0.4864], ["Li", "4b", 0.235, 0.838, 0.2448], ["Mo", "4b", 0.2011, 0.8625, 0.5733], ["Mo", "4b", 0.2022, 0.8428, 0.0637], ["Mo", "4b", 0.2037, 0.0024, 0.8477], ["Mo", "4b", 0.2042, 0.6478, 0.8172], ["Mo", "4b", 0.2061, 0.4896, 0.0961], ["Mo", "4b", 0.2066, 0.3508, 0.8149], ["Se", "2a", 0, 0.0107, 0.2245], ["Se", "2a", 0, 0.1726, 0.8814], ["Se", "2a", 0, 0.2366, 0.3904], ["Se", "2a", 0, 0.2642, 0.6385], ["Se", "2a", 0, 0.2661, 0.1167], ["Se", "2a", 0, 0.4655, 0.9284], ["Se", "2a", 0, 0.5183, 0.4701], ["Se", "2a", 0, 0.6584, 0.1257], ["Se", "2a", 0, 0.7058, 0.6767], ["Se", "2a", 0, 0.7807, 0.3693], ["Se", "2a", 0, 0.7983, 0.9206], ["Se", "2a", 0, 0.9834, 0.6806], ["O", "2a", 0, 0.0039, 0.7673], ["O", "2a", 0, 0.0078, 0.8986], ["O", "2a", 0, 0.1024, 0.2551], ["O", "2a", 0, 0.1826, 0.6853], ["O", "2a", 0, 0.2693, 0.8493], ["O", "2a", 0, 0.274, 0.0322], ["O", "2a", 0, 0.3126, 0.4442], ["O", "2a", 0, 0.4021, 0.7925], ["O", "2a", 0, 0.4801, 0.0161], ["O", "2a", 0, 0.4916, 0.1455], ["O", "2a", 0, 0.5989, 0.7867], ["O", "2a", 0, 0.613, 0.4939], ["O", "2a", 0, 0.7242, 0.8604], ["O", "2a", 0, 0.7544, 0.0942], ["O", "2a", 0, 0.7878, 0.6239], ["O", "2a", 0, 0.8003, 0.2857], ["O", "2a", 0, 0.8915, 0.0326], ["O", "2a", 0, 0.9177, 0.5523], ["O", "4b", 0.1546, 0.1971, 0.1355], ["O", "4b", 0.1548, 0.2505, 0.578], ["O", "4b", 0.1555, 0.2572, 0.3317], ["O", "4b", 0.1561, 0.7279, 0.7305], ["O", "4b", 0.1567, 0.4736, 0.5182], ["O", "4b", 0.1572, 0.616, 0.0809], ["O", "4b", 0.157, 0.9625, 0.2691], ["O", "4b", 0.159, 0.4019, 0.92], ["O", "4b", 0.1586, 0.7119, 0.3798], ["O", "4b", 0.1604, 0.1331, 0.8372], ["O", "4b", 0.1613, 0.92, 0.6756], ["O", "4b", 0.162, 0.7701, 0.9706], ["O", "4b", 0.1678, 0.9822, 0.4151], ["O", "4b", 0.1704, 0.0925, 0.5247], ["O", "4b", 0.1696, 0.4099, 0.2693], ["O", "4b", 0.1714, 0.065, 0.0435], ["O", "4b", 0.1712, 0.5716, 0.2944], ["O", "4b", 0.172, 0.4907, 0.6656], ["O", "4b", 0.1996, 0.873, 0.1486], ["O", "4b", 0.2009, 0.7931, 0.5076], ["O", "4b", 0.217, 0.902, 0.8334], ["O", "4b", 0.2223, 0.6094, 0.8992], ["O", "4b", 0.2358, 0.2891, 0.7452], ["O", "4b", 0.2369, 0.3889, 0.0828]]}}, "notes_on_the_results": {"notes": ["It was stopped before it finished."]}, "run_times": {"this_calculation": ["The learned potential PET-MAD, first guess at the structure, which DFT may not use (204 atoms): 54 s on 4 vCPUs (Intel Xeon).", "VASP, LAK single point (204 atoms, 4 k-points, spin-polarised, light settings): 3.2 h on 16 vCPUs (Intel Xeon).", "The learned potential PET-OMat, finite-difference Hessian to precondition DFT's relaxation (204 atoms): 3.2 min on 4 vCPUs (AMD EPYC).", "VASP, LAK relaxation, unfinished (204 atoms, 4 k-points): 10 h on 32 vCPUs (AMD EPYC).", "Together these used 372 vCPU-hours."]}}